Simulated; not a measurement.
{"material": "amorphous SiO₂/largely crystalline HfO₂ with an oxide layer of 75% W and 25% Yb", "family": "dipole layers between amorphous silica and largely crystalline hafnia", "design": {"dopant": "W", "codopant": "Yb", "share": 25}, "added_cations_1e14_per_cm2": {"W": 5.44, "Yb": 1.81}, "method": "Learned potentials made this structure. NEP89 quenched the two films, and PET-MAD relaxed them, and then, with every mass set to 25 u, melted the middle of the stack at 5000 K, held it at 3200 K for 4.5 ps, cooled it to 1400 K in 9 ps and then to 100 K, and relaxed it. r²SCAN in VASP at 420 eV (PAW, Γ point, dipole correction) then relaxed it for up to 12 steps, towards 0.12 eV/Å. Atoms tagged 0 stayed where the potentials put them, and those tagged 2 moved as one body. A threshold shift is the vacuum step of a blank, which is the same stack with a layer of HfO₂, less this stack's. The learned potential is poor for open 4f shells, so it melted Lu in place of Yb, and only the DFT relaxation tells the two apart. There Yb is trivalent, with its 4f electrons held in the core, so their levels are left out of the gap. Our DFT code has no PAW file of Eu, Gd or Yb with 4f in the core, so VASP calculated these cells. The undoped ones are our DFT code's.", "check_against_measurements": "This method missed its check: for six elements, differences between mean shifts were 0.32 V off, where 0.25 was allowed and predicting no change gives 0.44. That supports a large change's direction, and not its size. The other quantities are unchecked. No measured shift was compared for W. No measured shift was compared for Yb.", "limits": "There is no silicon channel, gate metal or fixed charge, and the layer was put at the interface by hand. The potentials have no explicit long-range electrostatics. PET-MAD's energies favour large dipoles more than r²SCAN's do, so it probably exaggerates differences between layers. The slab's free faces can set its gap. The melt's height is fixed by an assumed volume for each oxide, which the added thickness mostly repeats.", "note": "This is one small glass. Its step scatters from glass to glass by 0.6 to 1.2 V, depending on the layer, so only the mean of many is a prediction. A state's shares are of its weight inside VASP's PAW spheres, and another division would give other shares.", "zero_of_the_shifts": "The blank only adds HfO₂ to HfO₂, which should shift nothing, yet its vacuum step lies 0.26 ± 0.05 V from that of the stack with no layer, for an unknown cause. So the zero of these shifts is unsure by about that much, and those from the blank were mostly more negative than the measured ones. This layer's mean shift is negative from the blank and positive from the stack with no layer, so the calculation doesn't show which way it moves a threshold.", "threshold_shift_of_all_cells_V": {"mean": -0.183, "standard_error": 0.09, "cells": 126, "mean_from_the_stack_with_no_layer": 0.083}, "r2SCAN": {"vacuum_step_hafnia_less_silica_eV": -1.732, "slab_gap_eV": 2.823, "highest_filled_state_shares": {"O": 0.93, "Si": 0.01, "Hf": 0.0, "Yb": 0.05, "W": 0.0}, "lowest_empty_state_shares": {"O": 0.2, "Si": 0.0, "Hf": 0.07, "Yb": 0.0, "W": 0.73}, "threshold_shift_V": 0.315, "largest_force_left_eV_per_angstrom": 0.292, "dopants": {"W": {"effective_coordination_number": 4.6, "oxygen_bond_angstrom": 1.861, "share_of_its_oxygens_on_Si": 0.23, "share_of_its_oxygens_on_Hf": 0.57}, "Yb": {"effective_coordination_number": 5.28, "oxygen_bond_angstrom": 2.198, "share_of_its_oxygens_on_Si": 0.27, "share_of_its_oxygens_on_Hf": 0.45}}, "Si_O_Si_bridges": 43, "oxygens_on_one_Si": 10, "O_O_bonds": 0}, "structure_from_the_learned_potentials": {"cell_angstrom": [10.5, 10.5, 30.0], "elements": "O O O O O O Si O O O O O Si Si O O Si O O Si O O Si Si O O O Si O Si Si O O O O O Si O O O Si O O Si Si Si O Si Si Si Si Si O O Si Si O O O O O Si O O Si O O O O O O O Hf O Hf Hf O Hf Hf Hf O Hf O O O O O O O Hf Hf O Hf Hf O O O O Hf O O O Hf O O O O Hf O O O O O Hf O O O Hf Hf Hf O Hf O O O Hf Hf O O O O O O O O O O Hf Hf O O O Hf O Yb W O O O O O O O W O O O O O W W O O O O W Yb W O O O O O", "tags": "11011101000011110100001111110101011001101010001011111001111110011000000121112121222212212121211121221121211211122111211112222122112212222121112211111111111111111111111111111", "positions_angstrom": [[9.772, 4.174, 10.318], [4.301, 9.962, 12.255], [5.738, 10.232, 6.12], [3.223, 5.922, 12.997], [1.756, 4.867, 11.045], [4.72, 1.126, 10.279], [6.43, 6.566, 7.348], [10.244, 6.569, 11.542], [1.25, 0.537, 7.233], [0.655, 1.933, 5.113], [3.642, 8.702, 6.558], [6.142, 5.999, 8.87], [4.689, 2.658, 13.233], [5.026, 6.634, 9.853], [10.079, 1.246, 8.864], [5.748, 1.596, 12.556], [0.728, 7.141, 7.749], [2.258, 1.86, 9.272], [9.621, 7.134, 5.202], [8.644, 1.46, 8.087], [10.139, 5.967, 7.506], [3.02, 0.403, 5.44], [3.235, 4.914, 11.729], [10.015, 3.384, 14.065], [7.444, 8.057, 12.923], [10.404, 4.323, 12.819], [8.43, 8.055, 10.415], [0.185, 5.005, 11.401], [0.461, 9.756, 5.007], [7.65, 6.986, 14.123], [0.999, 1.764, 8.27], [4.271, 5.466, 10.624], [2.16, 6.698, 7.097], [0.558, 7.554, 9.354], [7.572, 3.583, 11.655], [4.944, 6.432, 6.634], [1.363, 0.512, 5.616], [7.98, 2.434, 9.257], [0.217, 1.92, 13.873], [7.773, 0.113, 7.861], [3.422, 0.71, 9.421], [8.379, 9.39, 5.691], [2.693, 9.129, 14.82], [7.14, 9.61, 6.748], [4.124, 10.233, 6.497], [3.674, 7.267, 7.269], [1.818, 0.414, 12.444], [10.28, 2.947, 6.097], [10.062, 7.897, 10.62], [7.129, 8.413, 11.351], [2.755, 9.767, 11.77], [8.694, 2.979, 10.64], [10.44, 4.243, 15.355], [0.056, 8.493, 7.154], [9.87, 8.713, 5.701], [5.424, 0.396, 11.557], [10.386, 9.353, 11.375], [9.571, 1.774, 11.401], [3.738, 3.442, 12.149], [6.717, 9.985, 11.187], [5.791, 3.731, 13.771], [9.252, 5.818, 6.15], [8.962, 2.128, 6.635], [5.809, 7.593, 10.884], [7.287, 3.962, 13.228], [9.746, 4.379, 5.506], [3.961, 7.389, 8.864], [6.796, 8.162, 7.411], [7.65, 5.815, 6.556], [4.055, 0.388, 7.991], [0.745, 3.134, 7.413], [2.725, 9.933, 10.145], [5.095, 6.559, 23.463], [5.442, 6.686, 17.838], [4.813, 5.292, 19.547], [4.935, 10.362, 18.582], [5.094, 2.675, 24.936], [8.717, 5.49, 19.519], [3.344, 3.971, 24.566], [0.081, 8.035, 20.816], [1.595, 2.676, 24.938], [6.846, 9.222, 24.563], [10.345, 0.192, 23.177], [6.844, 2.721, 22.981], [3.575, 1.297, 19.317], [5.097, 7.927, 24.934], [5.094, 10.367, 24.988], [9.305, 4.139, 17.868], [3.343, 2.72, 22.981], [10.248, 8.58, 15.411], [3.345, 9.222, 24.563], [8.339, 6.432, 17.55], [6.842, 3.971, 24.566], [10.356, 2.379, 20.734], [5.204, 9.202, 20.413], [6.773, 5.869, 19.893], [3.345, 0.193, 23.174], [4.041, 4.042, 17.938], [8.593, 6.557, 23.464], [10.348, 7.972, 22.977], [1.668, 9.208, 20.788], [8.639, 1.478, 21.383], [10.345, 9.219, 24.565], [1.588, 1.655, 21.388], [3.346, 5.444, 23.177], [10.326, 4.352, 20.483], [5.357, 3.572, 20.379], [1.594, 6.557, 23.461], [1.483, 5.343, 17.61], [0.984, 7.064, 14.325], [6.816, 1.361, 18.963], [8.595, 7.926, 24.935], [8.594, 10.368, 24.993], [6.758, 2.21, 20.852], [3.538, 6.77, 15.446], [7.98, 3.506, 19.786], [10.346, 2.719, 22.984], [6.671, 7.733, 20.807], [1.528, 5.2, 19.634], [3.339, 8.213, 20.61], [0.274, 9.964, 14.148], [5.096, 1.308, 23.463], [3.346, 7.97, 22.979], [1.594, 5.117, 24.989], [5.094, 5.117, 24.99], [10.232, 5.624, 16.693], [1.595, 1.307, 23.465], [8.596, 2.677, 24.938], [8.643, 6.975, 21.239], [5.036, 1.336, 21.417], [8.591, 5.117, 24.992], [6.843, 5.443, 23.176], [3.171, 4.577, 20.665], [6.848, 7.972, 22.978], [1.594, 7.926, 24.933], [6.847, 0.195, 23.176], [1.596, 10.367, 24.991], [3.388, 2.586, 20.887], [10.344, 3.971, 24.568], [3.445, 9.061, 18.533], [4.923, 6.74, 21.253], [10.43, 6.634, 19.323], [8.597, 1.309, 23.467], [10.342, 5.444, 23.178], [2.086, 0.836, 14.684], [3.148, 2.476, 17.768], [9.098, 7.05, 14.875], [0.643, 10.32, 16.885], [6.723, 7.329, 15.448], [8.401, 3.168, 14.099], [5.952, 9.3, 17.146], [8.591, 1.32, 16.889], [7.482, 5.554, 13.449], [6.809, 7.686, 17.309], [1.563, 6.686, 21.305], [7.35, 8.312, 19.024], [9.849, 1.513, 18.952], [9.852, 9.402, 19.318], [4.355, 1.254, 17.108], [9.697, 10.439, 17.862], [2.656, 7.455, 14.005], [0.648, 7.572, 16.811], [1.873, 3.044, 19.204], [8.752, 9.209, 16.778], [3.145, 6.63, 19.253], [7.992, 2.677, 17.972], [2.726, 7.388, 17.277], [10.128, 0.366, 12.531], [3.745, 1.95, 14.279], [8.573, 0.039, 13.117], [2.44, 8.265, 12.249], [1.966, 2.299, 16.481], [6.782, 3.464, 17.09]]}, "structure_after_r2SCAN": {"cell_angstrom": [10.5, 10.5, 30.0], "elements": "O O O O O O Si O O O O O Si Si O O Si O O Si O O Si Si O O O Si O Si Si O O O O O Si O O O Si O O Si Si Si O Si Si Si Si Si O O Si Si O O O O O Si O O Si O O O O O O O Hf O Hf Hf O Hf Hf Hf O Hf O O O O O O O Hf Hf O Hf Hf O O O O Hf O O O Hf O O O O Hf O O O O O Hf O O O Hf Hf Hf O Hf O O O Hf Hf O O O O O O O O O O Hf Hf O O O Hf O Yb W O O O O O O O W O O O O O W W O O O O W Yb W O O O O O", "tags": "11011101000011110100001111110101011001101010001011111001111110011000000121112121222212212121211121221121211211122111211112222122112212222121112211111111111111111111111111111", "positions_angstrom": [[9.773, 3.951, 10.38], [4.223, 9.84, 12.192], [5.738, 10.232, 6.12], [3.301, 5.791, 12.906], [1.744, 4.698, 11.048], [4.702, 1.059, 10.304], [6.43, 6.566, 7.348], [10.197, 6.369, 11.507], [1.25, 0.537, 7.233], [0.655, 1.933, 5.113], [3.642, 8.702, 6.558], [6.142, 5.999, 8.87], [4.664, 2.544, 13.262], [4.979, 6.558, 9.839], [10.081, 1.252, 8.863], [5.687, 1.428, 12.628], [0.728, 7.141, 7.749], [2.264, 1.87, 9.265], [9.621, 7.134, 5.202], [8.644, 1.46, 8.087], [10.139, 5.967, 7.506], [3.02, 0.403, 5.44], [3.251, 4.764, 11.652], [10.006, 3.188, 14.075], [7.276, 7.91, 12.978], [10.436, 4.147, 12.864], [8.347, 7.89, 10.477], [0.178, 4.82, 11.428], [0.461, 9.756, 5.007], [7.588, 6.743, 14.056], [0.999, 1.764, 8.27], [4.22, 5.32, 10.495], [2.16, 6.698, 7.097], [0.499, 7.511, 9.363], [7.534, 3.317, 11.678], [4.944, 6.432, 6.634], [1.363, 0.512, 5.616], [7.943, 2.357, 9.27], [0.182, 1.71, 13.881], [7.773, 0.113, 7.861], [3.408, 0.7, 9.414], [8.379, 9.39, 5.691], [2.893, 9.04, 14.523], [7.14, 9.61, 6.748], [4.124, 10.233, 6.497], [3.674, 7.267, 7.269], [1.728, 0.197, 12.426], [10.28, 2.947, 6.097], [9.989, 7.729, 10.644], [7.042, 8.278, 11.395], [2.693, 9.608, 11.677], [8.683, 2.769, 10.676], [10.447, 3.972, 15.406], [0.056, 8.493, 7.154], [9.87, 8.713, 5.701], [5.376, 0.28, 11.567], [10.3, 9.14, 11.477], [9.505, 1.521, 11.43], [3.777, 3.316, 12.123], [6.67, 9.86, 11.22], [5.786, 3.585, 13.816], [9.252, 5.818, 6.15], [8.962, 2.128, 6.635], [5.704, 7.482, 10.936], [7.273, 3.766, 13.22], [9.746, 4.379, 5.506], [3.961, 7.389, 8.864], [6.796, 8.162, 7.411], [7.65, 5.815, 6.556], [4.055, 0.388, 7.991], [0.745, 3.134, 7.413], [2.66, 9.917, 10.077], [4.909, 5.782, 23.468], [5.284, 6.009, 17.8], [4.662, 4.538, 19.593], [4.729, 9.637, 18.601], [4.909, 1.898, 24.942], [8.53, 4.715, 19.535], [3.159, 3.194, 24.572], [-0.099, 7.246, 20.828], [1.409, 1.898, 24.944], [6.66, 8.445, 24.569], [10.159, -0.585, 23.183], [6.659, 1.944, 22.987], [3.41, 0.583, 19.317], [4.912, 7.15, 24.939], [4.909, 9.59, 24.994], [9.125, 3.435, 17.885], [3.157, 1.943, 22.987], [10.293, 8.169, 15.398], [3.159, 8.444, 24.569], [8.179, 5.742, 17.561], [6.657, 3.194, 24.572], [10.166, 1.649, 20.791], [5.044, 8.434, 20.42], [6.599, 5.126, 19.885], [3.159, -0.584, 23.18], [3.939, 3.355, 17.973], [8.407, 5.78, 23.47], [10.163, 7.195, 22.983], [1.504, 8.379, 20.818], [8.449, 0.728, 21.416], [10.16, 8.442, 24.57], [1.407, 0.913, 21.403], [3.16, 4.667, 23.182], [10.164, 3.605, 20.495], [5.18, 2.811, 20.402], [1.409, 5.78, 23.467], [1.419, 4.676, 17.702], [1.011, 7.032, 14.147], [6.65, 0.598, 19.0], [8.41, 7.149, 24.94], [8.409, 9.591, 24.998], [6.579, 1.45, 20.847], [3.485, 6.627, 15.371], [7.803, 2.769, 19.826], [10.16, 1.942, 22.99], [6.515, 6.976, 20.815], [1.388, 4.452, 19.702], [3.204, 7.449, 20.65], [0.214, 9.732, 14.282], [4.91, 0.531, 23.469], [3.16, 7.193, 22.985], [1.409, 4.34, 24.995], [4.909, 4.34, 24.996], [10.162, 5.138, 16.894], [1.409, 0.53, 23.471], [8.41, 1.9, 24.944], [8.48, 6.185, 21.255], [4.859, 0.576, 21.43], [8.406, 4.34, 24.998], [6.658, 4.666, 23.182], [3.021, 3.814, 20.718], [6.663, 7.195, 22.984], [1.409, 7.149, 24.938], [6.662, -0.582, 23.181], [1.41, 9.59, 24.997], [3.222, 1.83, 20.903], [10.158, 3.194, 24.573], [3.282, 8.304, 18.566], [4.777, 5.988, 21.29], [10.249, 5.865, 19.265], [8.411, 0.532, 23.472], [10.157, 4.666, 23.184], [2.117, 0.602, 14.585], [2.996, 1.803, 17.777], [9.046, 6.84, 14.74], [0.563, 9.589, 17.089], [6.663, 6.798, 15.44], [8.386, 3.016, 14.134], [5.822, 8.647, 17.226], [8.497, 0.59, 16.922], [7.479, 5.365, 13.272], [6.688, 7.026, 17.311], [1.345, 5.874, 21.33], [7.227, 7.564, 19.075], [9.677, 0.816, 19.029], [9.659, 8.681, 19.473], [4.122, 0.505, 17.086], [9.552, 9.705, 17.976], [2.722, 7.344, 13.866], [0.652, 6.913, 16.71], [1.744, 2.329, 19.228], [8.661, 8.509, 16.866], [3.032, 5.872, 19.344], [7.86, 1.955, 17.979], [2.72, 6.567, 17.309], [10.051, 0.153, 12.628], [3.67, 1.898, 14.308], [8.488, -0.145, 13.234], [2.44, 8.061, 12.047], [1.788, 1.74, 16.494], [6.6, 2.674, 17.088]]}, "run_times": ["melt and quench of 2 cells with the learned potential PET-MAD, 64 runs (173 atoms): 2,274 to 6,916 s each on 4 vCPUs (AMD EPYC, Intel Xeon).", "r²SCAN relaxation in VASP, 128 runs (173 atoms): 1,358 to 14,206 s each on 16 vCPUs (AMD EPYC, Intel Xeon).", "HSE06 single point in VASP, 4 runs (173 atoms): 2,264 to 3,886 s each on 16 vCPUs (AMD EPYC, Intel Xeon)."]}